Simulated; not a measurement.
{"formula": "BaLaTcN4", "space_group": "P2_1/m", "property": "Bader charges", "method": {"name": "r²SCAN, with Bader's analysis of the density", "program": "our DFT code", "known_error": "In our tests on over 100 crystals, our DFT code's and VASP's mean charges of an element differed by 0.01 e in the median, and by about 0.3 e at most, in perchlorates, where our DFT code's match a calculation with all the electrons."}, "notes": ["Sites are numbered by element in the order of the structure's list, and are given only where an element's atoms differ by 0.05 e or more.", "A Bader charge is not an oxidation state: in a salt it's usually smaller, and in an alloy it also counts how the atoms share the space.", "Our own script averages the atoms' charges, and gives any maximum of the density on a bond between two like atoms of a non-metal or metalloid to those atoms.", "The remaining notes are on the crystal's structure and ground state.", "The gap in r²SCAN is typically 20 to 30% too narrow, by our tests."], "values": {"mean_charges_e": {"Ba": 1.53, "La": 1.96, "Tc": 1.88, "N": -1.34}, "charges_of_unlike_sites_e": {"N1": -1.28, "N2": -1.37, "N3": -1.36}, "mean_basin_volumes_Å3": {"Ba": 26.6, "La": 19.7, "Tc": 11.5, "N": 18.0}}, "structure": {"cell": {"a": 6.176, "b": 5.883, "c": 7.469, "beta": 106.98}, "sites": [["Ba", "2e", 0.2155, 0.25, 0.4274], ["La", "2e", 0.28, 0.25, 0.9472], ["Tc", "2e", 0.7402, 0.25, 0.8202], ["N", "2e", 0.9195, 0.25, 0.0549], ["N", "2e", 0.9245, 0.25, 0.6717], ["N", "4f", 0.4469, 0.5076, 0.2158]], "relaxed_in": "r²SCAN", "starting_structure": "a calculated one from the Alexandria database"}, "ground_state": {"method": "r²SCAN", "program": "our DFT code", "energy_above_hull_meV_per_atom": 0, "magnetic_order": "none"}, "run_times": {"this_property": ["Our DFT code, r²SCAN single point with Bader charges (14 atoms, 160 k-points): 9 s on 16 vCPUs (Intel Xeon)."]}}